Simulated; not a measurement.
{"formula": "BaS3", "space_group": "P-42_1m", "property": "Seebeck coefficient against doping and temperature", "of": {"carriers": "electrons"}, "method": {"name": "Boltzmann equation at a constant relaxation time, on r²SCAN's bands with spin–orbit coupling and without rVV10", "program": "The DFT code and BoltzTraP2 26.3.1"}, "notes": ["BoltzTraP2 interpolated the bands from 118 k-points that symmetry leaves distinct, and misses further points near the edges by about 1 meV.", "Each mass is that of one parabolic band with as many electrons and the same conductivity or Seebeck coefficient.", "The values without an axis are for grains of all orientations side by side.", "While one sign of carrier conducts, the coefficient depends on how the relaxation time changes with energy, and not on its length. The second set of values has scattering in proportion to the density of states, which in doped crystals missed measurements by more, nearly always falling short, and sometimes had the wrong sign.", "Doping only moves the Fermi level in the static crystal's bands, which is crude at 10²¹ per cm³. Phonon drag and polarons are left out, and whether the crystal can be so doped or so heated isn't calculated.", "The remaining notes are on the crystal's structure and ground state.", "The gap in r²SCAN+rVV10 is typically 20 to 30% too narrow, by our tests."], "caution": "Some of these results are doubtful; see the notes after them.", "structure": {"cell": {"a": 6.874, "c": 4.16}, "sites": [["Ba", "2a", 0, 0, 0], ["S", "2c", 0, 0.5, 0.2069], ["S", "4e", 0.1797, 0.6797, 0.4775]], "relaxed_in": "r²SCAN+rVV10", "starting_structure": "a calculated one from the Materials Project"}, "values": {"net_doping_per_cm3": [1e+18, 1e+19, 1e+20, 1e+21], "seebeck_coefficient_microvolt_per_K": {"300 K": [-517, -320, -141, -54], "600 K": [-620, -423, -235, -99], "900 K": [-687, -490, -297, -134]}, "seebeck_coefficient_with_scattering_by_density_of_states_microvolt_per_K": {"300 K": [-476, -279, -98, -9], "600 K": [-555, -358, -167, -36], "900 K": [-610, -412, -218, -66]}, "seebeck_coefficient_by_axis_microvolt_per_K": {"a": {"300 K": [-513, -316, -136, -50], "600 K": [-612, -414, -226, -91], "900 K": [-676, -478, -285, -122]}, "c": {"300 K": [-556, -359, -177, -68], "600 K": [-670, -472, -280, -127], "900 K": [-738, -540, -345, -169]}}, "conductivity_over_relaxation_time_1e18_per_ohm_m_s": {"300 K": [0.035, 0.35, 3.4, 28], "600 K": [0.032, 0.32, 3.1, 27], "900 K": [0.03, 0.3, 2.9, 26]}, "conductivity_over_relaxation_time_by_axis_1e18_per_ohm_m_s": {"a": {"300 K": [0.048, 0.47, 4.4, 34], "600 K": [0.042, 0.41, 4.0, 32], "900 K": [0.036, 0.36, 3.5, 29]}, "c": {"300 K": [0.011, 0.11, 1.2, 18], "600 K": [0.014, 0.14, 1.5, 19], "900 K": [0.016, 0.16, 1.7, 19]}}, "undoped_seebeck_coefficient_microvolt_per_K": {"900 K": -462}, "undoped_seebeck_coefficient_with_scattering_by_density_of_states_microvolt_per_K": {"900 K": -793}, "undoped_seebeck_coefficient_by_axis_microvolt_per_K": {"a": {"900 K": -500}, "c": {"900 K": -313}}, "undoped_conductivity_over_relaxation_time_1e18_per_ohm_m_s": {"900 K": 0.00018}, "undoped_conductivity_over_relaxation_time_by_axis_1e18_per_ohm_m_s": {"a": {"900 K": 0.00021}, "c": {"900 K": 0.00011}}, "undoped_carriers_of_each_sign_per_cm3": {"900 K": 4300000000000000.0}, "fermi_level_above_the_conduction_band_bottom_eV": {"300 K": [-0.09, -0.03, 0.05, 0.24], "600 K": [-0.24, -0.12, 0.01, 0.22], "900 K": [-0.42, -0.24, -0.05, 0.2]}, "conductivity_mass_in_electron_masses": {"300 K": [0.8, 0.8, 0.84, 0.99], "600 K": [0.87, 0.87, 0.89, 1.0], "900 K": [0.95, 0.95, 0.97, 1.1]}, "seebeck_mass_in_electron_masses": {"300 K": [1.2, 1.2, 1.2, 1.8], "600 K": [1.3, 1.3, 1.4, 1.8], "900 K": [1.5, 1.5, 1.5, 1.7]}, "highest_power_factor_over_relaxation_time_1e10_W_per_m_K2_s": {"300 K": 8.2, "600 K": 27, "900 K": 46}, "doping_at_that_power_factor_per_cm3": {"300 K": 1e+21, "600 K": 1e+21, "900 K": 1e+21}, "seebeck_coefficient_at_that_power_factor_microvolt_per_K": {"300 K": -54, "600 K": -99, "900 K": -136}, "with_a_coefficient_of_at_least_100_microvolt_per_K": {"highest_power_factor_over_relaxation_time_1e10_W_per_m_K2_s": {"300 K": 6.9, "600 K": 27}, "doping_at_that_power_factor_per_cm3": {"300 K": 2e+20, "600 K": 1e+21}, "seebeck_coefficient_at_that_power_factor_microvolt_per_K": {"300 K": -102, "600 K": -101}}, "gap_of_these_bands_eV": 1.76}, "ground_state": {"method": "r²SCAN+rVV10", "program": "dft", "energy_above_hull_meV_per_atom": 0, "magnetic_order": "none"}, "notes_on_the_results": {"notes": ["The bands have a gap of 1.76 eV, against a gap of 1.78 eV without spin–orbit coupling.", "Within 0.3 eV of their bottom, the conduction bands have minima at Γ (one valley) and at Γ (one valley, 0.09 eV higher).", "The undoped values hang on the gap, and the coefficient above all on the assumption that electrons and holes have the same relaxation time. At 900 K they hold only for a perfect crystal, since a real one's defects can outnumber so few carriers. At 900 K the coefficient can be tens of μV/K off, since the sums count no state over 18 kT from the Fermi level. At 300 and 600 K the gap is too wide for the sums to give them.", "The highest power factor is sought among the dopings of 10¹⁷ to 10²¹ per cm³ that give the coefficient the carriers' own sign, and leave the Fermi level within 0.5 eV of the gap. At 300 and 600 K it is still rising at one of those limits. At 300 and 600 K its coefficient is under 100 μV/K in size, so the carriers' own conduction of heat would leave a poor thermoelectric.", "The remaining notes are on the crystal's structure and ground state.", "Learned potentials relaxed some other structures of this formula and put them higher, and DFT didn't calculate them, so one may still be lower."], "on_the_method": {"known_error": "In our only tests with gaps over 1 eV in r²SCAN, on three oxides and TiCoSb, whose gaps reach 2.2 eV, it fell short of all 14 measured coefficients, typically by a third."}}, "run_times": {"this_property": ["r²SCAN single point, 2 runs (8 atoms): 5 s (48 k-points) and 9 s (192 k-points) on 4 vCPUs (AMD EPYC).", "r²SCAN single point with band energies, 3 runs (8 atoms, 48 k-points): from 6 s (bands at 5 k-points) to 11 s (bands at 54 k-points) on 4 vCPUs (AMD EPYC), summing to 24 s.", "r²SCAN+SOC single point with band energies, 3 runs (8 atoms, 48 k-points): from 10 s (bands at 24 k-points) to 22 s (bands at 89 k-points) on 16 vCPUs (AMD EPYC), summing to 43 s.", "BoltzTraP2, band interpolation and Boltzmann transport (8 atoms, 14 bands, 118 irreducible k-points): 5 s on 4 vCPUs (AMD EPYC).", "BoltzTraP2, band interpolation and search for valleys (8 atoms, 14 bands, 118 irreducible k-points): 2 s on 4 vCPUs (AMD EPYC).", "Together these used 14 vCPU-minutes."]}}